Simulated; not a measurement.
{"formula": "AsP2O7", "space_group": "P1", "property": "spontaneous polarisation and its reversal", "method": {"name": "r²SCAN, by the Berry phase along a path from a relaxed non-polar structure, at 0 K", "program": "The DFT code, with our own scripts for that structure, the path, the branch and the barrier", "known_error": "In our tests on 22 ferroelectric phases, the polarisation at 0 K was typically 28% from the one measured at finite temperature and usually too high, by half or more in all five with barriers under 5 meV per atom. At worst it was 6.6 times the measured one in SrBi₂Ta₂O₉ and 3.5 times in Sn₂P₂S₆, or 1.9 and 2.3 times other published values, which we took up only after seeing those misses. No measurement tests the barrier or the field."}, "notes": ["The polarisation by this route is the change from the reference, a non-polar structure halfway to the reversed crystal, on the one branch that the Berry phase follows over 7 points of a path from there to the crystal, which are interpolated and not relaxed. It is the charge that this route carries, and one that moves other atoms, or turns whole molecules, can give another size or the opposite sign.", "The components add as vectors along the cell's oblique axes, and so aren't projections.", "The reference was relaxed with its symmetry held, and is given with its own axes, origin and order of sites.", "The shifts of the crystal's sites run from the reference to the crystal, and are measured from the mean of the O atoms.", "The ideal field comes from the path's steepest slope of the energy against the polarisation, with the whole crystal turning over at once. Real crystals switch at far lower fields, by moving the walls between domains, if they don't break down first.", "The remaining notes are on the crystal's structure and ground state.", "The gap in r²SCAN is typically 20 to 30% too narrow, by our tests."], "caution": "Some of these results are doubtful; see the notes after them.", "values": {"spontaneous_polarisation_μC_per_cm2": null, "switching_barrier_upper_bound_meV_per_atom": 213, "polar_well_depth_upper_bound_meV_per_atom": 15.5, "ideal_switching_field_upper_bound_MV_per_cm": 283, "polarisation_by_this_route_μC_per_cm2": 47.1, "its_components_along_the_axes_μC_per_cm2": {"a": -20.4, "b": 48.2, "c": 6.6}, "quanta_between_branches_μC_per_cm2": {"a": 29.9, "b": 44.1, "c": 52.1}, "shifts_along_the_polarisation_Å": {"As1": -0.03, "As2": 0.4, "P1": 0.1, "P2": -0.3, "P3": -0.03, "P4": 1.32, "O1": -0.12, "O2": 0.81, "O3": 0.09, "O4": -0.11, "O5": -0.32, "O6": 0.03, "O7": 0.06, "O8": -1.33, "O9": -0.17, "O10": 0.83, "O11": -0.02, "O12": -0.13, "O13": 0.54, "O14": -0.15}, "reference_band_gap_eV": 2.62, "reference_energy_above_the_crystal_meV_per_atom": 15.5, "reference_structure": {"space_group": "P-1", "cell": {"a": 4.729, "b": 6.633, "c": 8.276, "alpha": 91.45, "beta": 94.17, "gamma": 104.54}, "sites": [["As", "1a", 0, 0, 0], ["As", "1h", 0.5, 0.5, 0.5], ["P", "2i", 0.0006, 0.3578, 0.7493], ["P", "2i", 0.3855, 0.7589, 0.8183], ["O", "2i", 0.1121, 0.823, 0.1364], ["O", "2i", 0.1533, 0.2966, 0.611], ["O", "2i", 0.1657, 0.8959, 0.8359], ["O", "2i", 0.2297, 0.5306, 0.868], ["O", "2i", 0.253, 0.5506, 0.2931], ["O", "2i", 0.3545, 0.1865, 0.0509], ["O", "2i", 0.4567, 0.7618, 0.6454]]}}, "structure": {"cell": {"a": 4.667, "b": 6.899, "c": 8.145, "alpha": 88.26, "beta": 89.16, "gamma": 72.87}, "sites": [["As", "1a", 0, 0, 0], ["As", "1a", 0.4807, 0.5653, 0.5154], ["P", "1a", 0.0272, 0.3782, 0.7637], ["P", "1a", 0.4215, 0.1995, 0.1957], ["P", "1a", 0.6228, 0.7565, 0.8367], ["P", "1a", 0.8432, 0.8276, 0.3274], ["O", "1a", 0.07, 0.1634, 0.8404], ["O", "1a", 0.0776, 0.8184, 0.4505], ["O", "1a", 0.1449, 0.1231, 0.1585], ["O", "1a", 0.3116, 0.4317, 0.7615], ["O", "1a", 0.331, 0.4066, 0.2543], ["O", "1a", 0.3778, 0.8229, 0.9667], ["O", "1a", 0.5118, 0.7703, 0.6611], ["O", "1a", 0.6045, 0.0475, 0.3353], ["O", "1a", 0.6259, 0.1647, 0.039], ["O", "1a", 0.6716, 0.6709, 0.3477], ["O", "1a", 0.7931, 0.5304, 0.8862], ["O", "1a", 0.8488, 0.8806, 0.8382], ["O", "1a", 0.8751, 0.3953, 0.5975], ["O", "1a", 0.9499, 0.8081, 0.1441]], "relaxed_in": "r²SCAN", "starting_structure": "a guess, made by putting other elements into another crystal's structure, and relaxing or resizing it with learned potentials"}, "ground_state": {"method": "r²SCAN", "program": "dft", "energy_above_hull_meV_per_atom": 3, "magnetic_order": "none"}, "notes_on_the_results": {"notes": ["The polarisation is given as this route's and not as the crystal's, since the route carries so little charge for its barrier that a field is unlikely to drive it.", "The path has a hump, 37% of the way from the crystal to the reference. It may be far smaller or absent on a better path, and another route could be easier. Without the hump, the barrier would be the reference's own height.", "The path has a gap at every point that was calculated.", "The search went on to far references, which take a large shear, or a shift of over 1.2 Å for some atom or 0.56 Å as a root mean square, but any that DFT was given couldn't be relaxed, or changed too far as it relaxed.", "Of five far references that were found, DFT was given only the nearest two."]}, "run_times": {"this_property": ["r²SCAN relaxation, 8 runs (20 atoms): from 6 s (40 k-points, 2 steps) to 45 s (48 k-points, 26 steps) on 16 vCPUs (AMD EPYC), summing to 3.6 min.", "r²SCAN single point, 3 runs (20 atoms): from 12 s (168 k-points) to 18 s (160 k-points) on 16 vCPUs, summing to 43 s.", "r²SCAN single point with band energies, 2 runs (20 atoms, 40 k-points): 14 s (bands at 81 k-points) and 15 s (bands at 171 k-points) on 16 vCPUs (AMD EPYC).", "r²SCAN single point with band energies (20 atoms, 40 k-points, bands at 15 k-points): 18 s on 4 vCPUs (AMD EPYC).", "r²SCAN single point with Berry-phase polarisation, 7 runs (20 atoms, 72 k-points): 25 to 41 s each on 16 vCPUs (AMD EPYC), summing to 4.0 min.", "The learned potential PET-OMat, screening of polarisation-switching paths (20 atoms, 5 paths): 64 s on 4 vCPUs (AMD EPYC).", "Together these used 2.5 vCPU-hours."]}}